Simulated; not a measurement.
{"formula": "CoW(PO4)2", "space_group": "P2_1/m", "property": "dielectric response", "method": {"name": "r²SCAN+U (U = 2.3 eV on Co and 3 eV on W) finite displacements for the vibrations and the Born charges, by forces and Berry phases, and HSE06 perturbation theory for the electronic permittivity, at 0 K, in its magnetic order", "program": "dft", "known_error": "In our tests of this method on magnetic insulators in which HSE06 gave a value, most of them with a U, the electronic permittivity was typically 5% from the measured one (12 crystals, whose mean errors reached 10%), and the static one typically 7% (15, many measured at room temperature, whose mean errors reached 21%), but no tested crystal had a moment on a 4d or 5d metal."}, "notes": ["Perturbation theory here doesn't take r²SCAN with spin, so the electronic permittivity is HSE06's, on the same structure.", "The indices and the reflectance, at normal incidence, hold well below the gap and above the vibrations, and the polarisability is by Clausius and Mossotti's relation. A single permittivity is a mean over directions, and the single index and the reflectance follow from the mean electronic permittivity. The principal indices are listed lowest first, and the birefringence is their spread.", "Tensors have x along a and y in the plane of a and b, and a Born tensor is that of the atom at its site's listed position, with a row for each direction of the field. An element's sites are numbered in the structure's order.", "The listed frequencies are harmonic, at Γ and transverse, with each degenerate set given once. Stability away from Γ wasn't calculated.", "The values leave out spin–orbit coupling.", "The remaining notes are on the crystal's structure and ground state.", "The gap in r²SCAN+U may be too narrow, but a U on Mo or W can also open a gap in a crystal that is really a metal.", "The magnetic orders were compared without spin–orbit coupling, which is strong on W, and can change which is lowest.", "r²SCAN+U can choose the wrong magnetic order, or give one to a crystal that really has none."], "caution": "The crystal's structure or ground state is in some doubt; see the notes after the results.", "structure": {"cell": {"a": 4.842, "b": 5.881, "c": 9.991, "beta": 91.99}, "sites": [["Co", "2e", 0.0782, 0.25, 0.2173], ["W", "2e", 0.4293, 0.25, 0.7203], ["P", "2e", 0.6076, 0.25, 0.4113], ["P", "2e", 0.8722, 0.25, 0.9103], ["O", "2e", 0.1766, 0.25, 0.8807], ["O", "2e", 0.3004, 0.25, 0.3887], ["O", "2e", 0.692, 0.25, 0.5588], ["O", "2e", 0.8283, 0.25, 0.0576], ["O", "4f", 0.2536, 0.5434, 0.6626], ["O", "4f", 0.2855, 0.5514, 0.1668]], "relaxed_in": "r²SCAN+U (U = 2.3 eV on Co and 3 eV on W)", "starting_structure": "a calculated one from the Materials Project"}, "values": {"static_permittivity": 7.22, "electronic_permittivity": 3.31, "ionic_permittivity": 3.9, "refractive_index": 1.82, "principal_refractive_indices": [1.783, 1.82, 1.858], "birefringence": 0.074, "reflectance_below_the_gap": 0.085, "electronic_polarisability_Å3_per_formula_unit": 14.8, "static_permittivity_tensor": [[6.58, 0, -0.95], [0, 8.45, 0], [-0.95, 0, 6.62]], "electronic_permittivity_tensor": [[3.18, 0, -0.01], [0, 3.45, 0], [-0.01, 0, 3.31]], "born_charges_e": [{"site": "Co", "mean": 2.45, "tensor": [[2.3, 0, -0.03], [0, 2.6, 0], [0.28, 0, 2.45]]}, {"site": "W", "mean": 4.38, "tensor": [[3.93, 0, -0.21], [0, 4.95, 0], [-0.26, 0, 4.28]]}, {"site": "P1", "mean": 3.9, "tensor": [[2.89, 0, -0.17], [0, 4.59, 0], [0.01, 0, 4.22]]}, {"site": "P2", "mean": 3.66, "tensor": [[4.06, 0, 0.54], [0, 2.58, 0], [-0.26, 0, 4.33]]}, {"site": "O1", "mean": -1.81, "tensor": [[-2.74, 0, 1.02], [0, -0.83, 0], [1.06, 0, -1.87]]}, {"site": "O2", "mean": -1.53, "tensor": [[-1.87, 0, -0.48], [0, -1.2, 0], [-0.44, 0, -1.53]]}, {"site": "O3", "mean": -1.79, "tensor": [[-1.19, 0, 0.35], [0, -1.06, 0], [0.37, 0, -3.11]]}, {"site": "O4", "mean": -1.69, "tensor": [[-1.19, 0, -0.17], [0, -0.97, 0], [-0.11, 0, -2.91]]}, {"site": "O5", "mean": -2.0, "tensor": [[-1.35, 0.23, 0.25], [0.13, -3.31, 0.89], [0.25, 0.72, -1.36]]}, {"site": "O6", "mean": -1.78, "tensor": [[-1.75, -0.12, -0.67], [-0.33, -2.03, 0.11], [-0.57, 0.1, -1.57]]}], "infrared_active_frequencies_cm-1": [116, 120, 160, 163, 180, 204, 212, 232, 236, 276, 303, 314, 339, 352, 370, 377, 447, 513, 514, 526, 552, 562, 580, 659, 673, 833, 882, 929, 944, 1081, 1110, 1168, 1259], "permittivity_that_each_adds": [0.01, 0.5, 0.02, 0.02, 0.44, 0.06, 0.3, 0.24, 0.01, 0.01, 0.2, 0.11, 0.24, 0.01, 0.16, 0.05, 0.21, 0.0, 0.09, 0.08, 0.15, 0.01, 0.0, 0.13, 0.09, 0.26, 0.09, 0.04, 0.01, 0.18, 0.06, 0.09, 0.02], "other_optical_frequencies_cm-1": [60, 72, 118, 122, 138, 148, 151, 182, 202, 214, 224, 230, 270, 305, 312, 320, 329, 367, 372, 451, 495, 527, 546, 564, 575, 580, 661, 698, 841, 889, 938, 944, 1057, 1096, 1159, 1178], "highest_polar_longitudinal_frequency_cm-1": 1285}, "ground_state": {"method": "r²SCAN+U", "program": "dft", "energy_above_hull_meV_per_atom": 56, "magnetic_order": "antiferromagnetic"}, "notes_on_the_results": {"notes": ["Of the 3.90 that the ions add to the mean permittivity, 0.50 comes from the vibration at 120 cm⁻¹ (kinetic energy 66% Co, 17% W and 16% O) and 0.44 from that at 180 cm⁻¹ (62% O and 31% Co). The polar vibrations' mean frequency, weighted by what each adds and taken over inverse squares, is 230 cm⁻¹.", "The lowest optical vibration's kinetic energy is 42% W, 28% O, 20% Co and 11% P, and the highest one's 58% O and 42% P.", "The structure's symmetry forbids piezoelectricity.", "For comparison, the crystal was relaxed again and calculated wholly in PBEsol, with a U of 3.32 eV on Co and 6.2 eV on W. Its volume there is 0.2% larger. Its gap on the k-mesh is then 2.36 eV. That gives a mean electronic permittivity of 3.53 and a static one of 7.43, with the lowest vibration at 58 cm⁻¹. That relaxation, and any run in PBEsol with phonons or Berry phases, count in this record's times, but not in its values.", "The remaining notes are on the crystal's structure and ground state.", "The lowest calculated mixture of competing phases rests on the fitted energy of W, with which that metal's compounds are usually off by 0.1 eV for each of its atoms, and seldom by over 0.3. Alloys and other metal-rich compounds of W are left out in r²SCAN+U, and one of them might lower the mixture."]}, "run_times": {"this_property": ["r²SCAN+U finite-difference Γ-point phonons with their ground state (24 atoms, 48 k-points, spin-polarised): 1.9 h on 16 vCPUs (Intel Xeon).", "r²SCAN+U single point with Berry-phase polarisation, 45 runs (24 atoms, 90 k-points, spin-polarised): 14 s to 2.3 min each on 16 vCPUs, summing to 36 min.", "HSE06 single point (24 atoms, 18 k-points, spin-polarised): 5.0 min on 16 vCPUs (Intel Xeon).", "HSE06 DFPT permittivity and Born charges with their ground state (24 atoms, 18 k-points, further k-points of its own for the field's response, spin-polarised): 20 min on 32 vCPUs (Intel Xeon).", "PBEsol+U single point, 4 runs (24 atoms, spin-polarised): from 16 s (16 k-points, light settings) to 45 s (36 k-points) on 4 vCPUs (Intel Xeon), summing to 1.7 min.", "PBEsol+U single point (24 atoms, 140 k-points, spin-polarised): 82 s on 16 vCPUs (Intel Xeon).", "PBEsol+U search for the lowest filling of the orbitals, 2 runs (24 atoms, 12 k-points, spin-polarised, light settings): 33 s to 3.8 min each on 4 vCPUs (Intel Xeon).", "PBEsol+U relaxation (24 atoms, 36 k-points, spin-polarised, 7 steps): 30 s on 16 vCPUs (Intel Xeon).", "PBEsol+U single point with band energies, 2 runs (24 atoms, 140 k-points, spin-polarised): 15 s (bands at 20 k-points) and 94 s (bands at 93 k-points) on 16 vCPUs.", "PBEsol+U DFPT Γ-point phonons, permittivity and Born charges with their ground state (24 atoms, 48 k-points, 192-point k-mesh for the field's response in a reduced basis, spin-polarised): 84 min on 16 vCPUs (Intel Xeon).", "Together these used 75 vCPU-hours."]}}